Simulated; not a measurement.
{"formula": "In3VO6", "space_group": "R-3", "property": "relaxed structure and formation energy", "method": {"name": "r²SCAN", "program": "dft", "known_error": "On oxides and halides in our tests, it missed measured formation enthalpies by 0.07 eV per atom and volumes by 1% on average. Its competing phases and elements may have used any of our builds. Put on one zero, their energies agreed within 0.13 meV per atom in nine of ten, but about one magnetic run in fifty ended in another state."}, "notes": ["A learned potential took the relaxation's first steps, and DFT finished it. No distortion of lower symmetry was looked for, except any that an order of spins or orbitals brings, so the crystal may be unstable against one.", "The hull is built from a list of measured and predicted phases of these elements, in the same method. Most of those were relaxed by a learned potential and then loosely by DFT, which in a few left the potential's cell as it was.", "In our tests the cohesive energies of 22 transition metals missed by 0.4 eV per atom on average, and a compound carries its elements' errors in proportion.", "A label such as V1 counts that element's sites, in the structure's order.", "The formation energy is relative to tetragonal In, bcc V and O₂ molecules.", "Our list of phases has no other structure of this formula, so none was compared.", "Without a U, r²SCAN can turn an insulating oxide or halide with moments into a metal.", "r²SCAN can give a metal moments that are too large, or that the real one lacks, and can choose the wrong order."], "caution": "Some of these results are doubtful; see the notes after them.", "structure": {"cell": {"a": 8.992, "c": 10.613}, "sites": [["In", "18f", 0.0418, 0.2669, 0.2071], ["V", "3a", 0, 0, 0], ["V", "3b", 0, 0, 0.5], ["O", "18f", 0.024, 0.2058, 0.4027], ["O", "18f", 0.0262, 0.1854, 0.881]], "relaxed_in": "r²SCAN", "before_relaxation": {"source": "a calculated one from the Alexandria database", "space_group": "R-3", "cell": {"a": 9.126, "c": 10.781}, "sites": [["In", "18f", 0.0418, 0.2672, 0.2074], ["V", "3a", 0, 0, 0], ["V", "3b", 0, 0, 0.5], ["O", "18f", 0.0254, 0.2071, 0.4028], ["O", "18f", 0.0263, 0.1857, 0.88]]}}, "values": {"formation_energy_eV_per_atom": -2.013, "energy_above_hull_meV_per_atom": 38, "cohesive_energy_eV_per_atom": 4.9, "band_gap_eV": 0.0, "states_at_fermi_level_per_eV_per_atom": 0.01, "unenhanced_sommerfeld_coefficient_mJ_per_K2_per_mol_of_atoms": 0.02, "density_g_per_cm3": 6.59, "volume_Å3_per_atom": 12.39, "magnetic_order": "ferromagnetic", "kind_of_order_is_decided_in_this_method": false, "net_moment_μB_per_formula_unit": 2.0, "dimensions_of_bonding": 3, "is_polar": false, "nearest_neighbours_Å": {"V–O": 2.01, "In–O": 2.13}, "neighbours": {"In": "6 O at 2.13 to 2.25 Å", "V1": "6 O at 2.01 Å [VO₆ octahedron, angles 85 to 95°]", "V2": "6 O at 2.03 Å [VO₆ octahedron, angles 83 to 97°]", "O1": "1 V at 2.03 Å and 3 In (1 at 2.13, 1 at 2.24 and 1 at 2.25 Å)", "O2": "1 V at 2.01 Å and 3 In (1 at 2.15, 1 at 2.17 and 1 at 2.22 Å)"}, "shortest_distances_of_other_pairs_Å": {"In–V": 3.14, "In–In": 3.31}, "lowest_mixture_of_other_formulas": [{"formula": "In2O3", "space_group": "Ia-3", "share_of_atoms": 0.75, "formation_energy_eV_per_atom": -1.851, "structure_is_from": "the Materials Project"}, {"formula": "V2O3", "space_group": "C2/c", "share_of_atoms": 0.25, "formation_energy_eV_per_atom": -2.653, "structure_is_from": "the Materials Project"}], "energy_above_that_mixture_meV_per_atom": 38}, "notes_on_the_results": {"notes": ["The states at the Fermi level are averaged over about 0.1 eV. The mesh of k-points doesn't resolve so few, so they and the Sommerfeld coefficient are only rough.", "Another state ties with parallel spins, which are shown by convention.", "Through its 6 O, In shares edges with 4 In and 2 V, and corners with 4 In (In–O–In 122 to 124°) and 2 V. Through its 6 O, each V shares edges with 6 In, and corners with 6 In.", "The magnetic order is undecided, since the lowest states are too close to rank with confidence.", "A distortion to a lower symmetry strains the crystal by up to 1.0% and shifts atoms by up to 0.03 Å, which is averaged out in the structure that is given. Before that averaging, V2 has 6 O (2 at 2.01, 2 at 2.02 and 2 at 2.08 Å); V1 has 6 O (2 at 1.98, 2 at 2.00 and 2 at 2.05 Å).", "Any gap is under 0.05 eV, as the valence and conduction bands touch or nearly do."]}, "run_times": {"relaxation_and_ground_state": ["The learned potential PET-OMat, first guess at the structure, which DFT may not use (20 atoms): 7 s on 4 vCPUs (AMD EPYC).", "r²SCAN single point, 4 runs (20 atoms, spin-polarised): from 35 s (54 k-points) to 4.5 min (432 k-points) on 4 vCPUs, summing to 7.0 min.", "r²SCAN single point, 3 runs (spin-polarised, light settings): from 18 s (20 atoms, 112 k-points) to 44 s (40 atoms, 4×4×4 k-mesh) on 16 vCPUs (AMD EPYC), summing to 83 s.", "r²SCAN relaxation (20 atoms, 160 k-points, spin-polarised, 6 steps): 4.0 min on 4 vCPUs (Intel Xeon 6975P-C).", "r²SCAN single point (20 atoms, 112 k-points, light settings): 11 s on 4 vCPUs (AMD EPYC).", "r²SCAN single point, 13 runs (spin-polarised): from 22 s (20 atoms, 81 k-points, light settings) to 1.9 min (80 atoms, 40 k-points) on 16 vCPUs (AMD EPYC), summing to 12 min.", "r²SCAN single point (40 atoms, 64 k-points, spin-polarised, light settings): 58 s on 16 vCPUs (AMD EPYC).", "r²SCAN relaxation, 4 runs (spin-polarised): from 93 s (20 atoms, 360 k-points, 2 steps) to 13 min (80 atoms, 40 k-points, 12 steps) on 16 vCPUs (AMD EPYC), summing to 20 min.", "r²SCAN single point with band energies, 2 runs (20 atoms, 360 k-points, spin-polarised): 91 s (bands at 29 k-points) and 2.4 min (bands at 484 k-points) on 16 vCPUs (AMD EPYC).", "Together these used 11 vCPU-hours."]}}